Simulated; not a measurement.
{"formula": "HgCdS2", "space_group": "Pmn2_1", "property": "point defect", "of": {"defect": "S vacancy", "site": ["S", "2a", 0, 0.0846, 0.6222]}, "method": {"name": "HSE06 supercell at one k-point, with the atoms held where r²SCAN+rVV10 left them after a search in PBEsol, and corrected for its size", "program": "VASP 6.6.1, with our DFT code for the band gap and the permittivities, and pydefect 0.10.1 for the correction", "known_error": "Seven anion vacancies' levels were 0.5 eV from measured ones on average."}, "notes": ["The remaining notes are on the crystal's structure and ground state.", "Without spin–orbit coupling, a narrow gap in r²SCAN+rVV10 of a compound of Sb, Te, Hg or Tl can be too wide as well as too narrow."], "caution": "Some of these results are doubtful; see the notes after them.", "structure": {"cell": {"a": 4.162, "b": 7.18, "c": 6.78}, "sites": [["Hg", "2a", 0, 0.0849, 0], ["Cd", "2a", 0, 0.4174, 0.4981], ["S", "2a", 0, 0.0846, 0.6222], ["S", "2a", 0, 0.4207, 0.1242]], "relaxed_in": "r²SCAN+rVV10", "starting_structure": "a calculated one from the Alexandria database"}, "values": {"host_band_gap_eV": 1.24, "stable_charges": [2, 0], "further_charges_may_be_stable": true, "transition_levels": [{"charges": "+2/0", "above_valence_band_eV": 0.95, "below_conduction_band_eV": 0.29}]}, "ground_state": {"method": "r²SCAN+rVV10", "program": "our DFT code", "energy_above_hull_meV_per_atom": 25, "magnetic_order": "none"}, "notes_on_the_results": {"notes": ["Charges from +2 to 0 were calculated, in a supercell of 48 atoms whose images lie 9.9 Å apart. There, at one mean-value k-point, away from Γ, VASP relaxed eight defect structures with PBEsol, and then, with r²SCAN+rVV10, the best at each charge that the defect held. A relaxation stops, often at its first step in the second functional, once it is predicted to gain under 4 meV more in the first or 8 meV in the second, and that gain is counted. One that runs out of steps may have up to 50 meV left. The size correction (after Kumagai and Oba) uses a static permittivity of 12.4 to 14.1 by axis. Of two sites it is on the one that is lowest at a charge of +2, by 0.49 eV in PBEsol. Its other charges were started only there, and on another site its levels may differ.", "VASP then ran HSE06 on two of the defect's structures and on the perfect cell, with the atoms held. Those are the states that were stable in r²SCAN or might become so, and the hybrid hasn't tested any other charge. The valence-band top is the perfect cell's highest level, moved by r²SCAN's step from its k-point to the true top, and the gap of 1.2 eV is HSE06's by our DFT code. These values leave out spin–orbit coupling, which narrows the ground state's gap by 0.02 eV.", "As the Fermi level rises through the gap, the defect's charge goes from +2 to 0. (+2/0) lies 0.95 eV above the valence-band top and 0.29 eV below the conduction-band bottom. It takes more than one electron at once (negative U), and there the charge +1 lies 0.26 eV higher by a hydrogen-like estimate. No negative state was found to be stable in the gap.", "Counting from the valence-band top, the study from r²SCAN+rVV10's energies, in the same gap, has (+2/0) at 0.64 eV.", "At a charge of +2, its nearest Cd (at first 2.53 Å away) moves about 0.6 Å outwards, and its 3 nearest Hg (at first 2.55 Å away) move about 0.6 Å outwards. At a charge of 0, its nearest Cd (at first 2.53 Å away) moves about 0.3 Å inwards, and its 3 nearest Hg (at first 2.55 Å away) move by up to 0.6 Å outwards and 0.8 Å inwards.", "No run was made at a negative charge, since the search stops where PBEsol shows no level of the defect's own for more electrons, so such a state isn't ruled out."]}, "run_times": {"this_property": ["Our DFT code, r²SCAN single point, 2 runs (8 atoms): 9 s (54 k-points) and 19 s (180 k-points) on 4 vCPUs (AMD EPYC).", "Our DFT code, r²SCAN single point with band energies (8 atoms, 128 k-points, bands at 142 k-points): 17 s on 16 vCPUs (AMD EPYC).", "Our DFT code, r²SCAN single point with band energies, 2 runs (8 atoms, bands at 4 k-points): 15 s (108 k-points) and 17 s (128 k-points) on 4 vCPUs (AMD EPYC).", "Our DFT code, HSE06 single point (8 atoms, 108 k-points): 58 s on 16 vCPUs (AMD EPYC).", "Our DFT code, r²SCAN DFPT Γ-point phonons, permittivity and Born charges with their ground state (8 atoms, 180 k-points, further k-points of its own for the field's response): 65 s on 16 vCPUs (AMD EPYC).", "pydefect, finite-size charge corrections, 8 runs: 2 s each on 4 vCPUs, summing to 16 s.", "Its runs, timed or not, include those on the perfect crystal, and the semilocal search for the defect's structures."]}}